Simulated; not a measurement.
{"formula": "IrPd5Al6", "space_group": "Immm", "property": "relaxed structure and formation energy", "method": {"name": "r²SCAN", "program": "dft", "known_error": "On alloys and other crystals with few anions or none in our tests, it missed measured formation enthalpies by 0.05 eV per atom and volumes by 1.5% on average. Its competing phases and elements may have used any of our builds. Put on one zero, their energies agreed within 0.13 meV per atom in nine of ten, but about one magnetic run in fifty ended in another state."}, "notes": ["A learned potential took the relaxation's first steps, and DFT finished it. No distortion of lower symmetry was looked for, except any that an order of spins or orbitals brings, so the crystal may be unstable against one.", "The values with spin–orbit coupling rest on a further run, with no atom moved. All the others leave it out.", "The hull is built from a list of measured and predicted phases of these elements, in the same method. Most of those were relaxed by a learned potential and then loosely by DFT, which in a few left the potential's cell as it was.", "In our tests the cohesive energies of 22 transition metals missed by 0.4 eV per atom on average, and a compound carries its elements' errors in proportion.", "The states at the Fermi level are averaged over about 0.1 eV.", "A label such as Pd1 counts that element's sites, in the structure's order.", "The formation energy is relative to fcc Ir, fcc Pd (ferromagnetic in r²SCAN, unlike the real metal; the moments lower that metal by about 10 meV per Pd atom) and fcc Al.", "Our list of phases has no other structure of this formula, so none was compared."], "values": {"formation_energy_eV_per_atom": -0.898, "energy_above_hull_meV_per_atom": 47, "cohesive_energy_eV_per_atom": 5.0, "band_gap_eV": 0.0, "states_at_fermi_level_per_eV_per_atom": 0.35, "unenhanced_sommerfeld_coefficient_mJ_per_K2_per_mol_of_atoms": 0.84, "density_g_per_cm3": 8.7, "volume_Å3_per_atom": 14.09, "magnetic_order": "none", "formation_energy_with_spin_orbit_eV_per_atom": -0.89, "band_gap_with_spin_orbit_eV": 0.0, "states_at_fermi_level_with_spin_orbit_per_eV_per_atom": 0.36, "dimensions_of_bonding": 3, "is_polar": false, "nearest_neighbours_Å": {"Ir–Al": 2.61, "Pd–Al": 2.62}, "neighbours": {"Ir": "8 Al (4 at 2.61 and 4 at 2.62 Å) and 6 Pd (2 at 3.02 and 4 at 3.07 Å)", "Pd1": "8 Al (4 at 2.62 and 4 at 2.65 Å), 2 Ir at 3.02 Å and 4 Pd at 3.06 Å", "Pd2": "8 Al (6 at 2.64 and 2 at 2.66 Å) and 6 Pd (2 at 3.02, 2 at 3.04 and 2 at 3.06 Å)", "Pd3": "8 Al (6 at 2.63 and 2 at 2.65 Å), 4 Pd (2 at 3.02 and 2 at 3.04 Å) and 2 Ir at 3.07 Å", "Al1": "2 Ir at 2.62 Å, 6 Pd (2 at 2.63, 2 at 2.65 and 2 at 2.66 Å) and 6 Al (1 at 2.96, 4 at 3.04 and 1 at 3.08 Å)", "Al2": "1 Ir at 2.61 Å, 7 Pd at 2.62 to 2.65 Å and 6 Al at 2.99 to 3.09 Å"}, "lowest_mixture_of_other_formulas": [{"formula": "PdAl", "space_group": "P2_13", "share_of_atoms": 0.833, "formation_energy_eV_per_atom": -0.926, "structure_is_from": "the Materials Project"}, {"formula": "IrAl", "space_group": "Pm-3m", "share_of_atoms": 0.167, "formation_energy_eV_per_atom": -1.037, "structure_is_from": "the Materials Project"}], "energy_above_that_mixture_meV_per_atom": 47}, "structure": {"cell": {"a": 4.32, "b": 6.042, "c": 12.96}, "sites": [["Ir", "2a", 0, 0, 0], ["Pd", "2d", 0.5, 0, 0.5], ["Pd", "4i", 0, 0, 0.3326], ["Pd", "4j", 0.5, 0, 0.1681], ["Al", "4h", 0, 0.2547, 0.5], ["Al", "8l", 0, 0.2478, 0.1646]], "relaxed_in": "r²SCAN", "before_relaxation": {"source": "a calculated one from the Alexandria database", "space_group": "C2/m", "cell": {"a": 13.571, "b": 6.138, "c": 4.34, "beta": 106.52}, "sites": [["Ir", "2a", 0, 0, 0], ["Pd", "2b", 0, 0.5, 0], ["Pd", "4i", 0.1685, 0, 0.6693], ["Pd", "4i", 0.3329, 0, 0.3413], ["Al", "4h", 0, 0.2449, 0.5], ["Al", "8j", 0.1647, 0.2477, 0.162]]}}, "notes_on_the_results": {"notes": ["The crystal's relaxation began in space group C2/m with 12 atoms in the primitive cell, and ended within 0.03 Å of the higher symmetry of space group Immm.", "No lower state came from starting with parallel or opposed spins."]}, "run_times": {"relaxation_and_ground_state": ["The learned potential PET-MAD, first guess at the structure, which DFT may not use (12 atoms): 10 s on 4 vCPUs (AMD EPYC).", "r²SCAN single point, 4 runs (12 atoms): from 9 s (216 k-points, light settings) to 18 s (60 k-points, spin-polarised) on 4 vCPUs (AMD EPYC), summing to 48 s.", "r²SCAN single point, 7 runs (spin-polarised, light settings): from 8 s (12 atoms, 192 k-points) to 24 s (24 atoms, 120 k-points) on 16 vCPUs (AMD EPYC), summing to 1.7 min.", "r²SCAN relaxation, 3 runs (12 atoms): from 12 s (224 k-points, 6 steps) to 15 s (512 k-points, 4 steps) on 16 vCPUs (AMD EPYC), summing to 42 s.", "r²SCAN single point with band energies (12 atoms, 243 k-points, bands at 338 k-points): 11 s on 16 vCPUs (AMD EPYC).", "r²SCAN single point with density of states (12 atoms, 135 k-points, 1,080-point k-mesh for the density of states): 13 s on 16 vCPUs (AMD EPYC).", "r²SCAN+SOC single point with density of states (12 atoms, 135 k-points, 1,080-point k-mesh for the density of states): 40 s on 16 vCPUs (AMD EPYC).", "Together these used 59 vCPU-minutes."]}}